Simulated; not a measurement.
{"reaction": "[Ru(H₂O)₆]²⁺ + C₅H₇O₂⁻ ⇌ [Ru(C₅H₇O₂)(H₂O)₄]⁺ + 2 H₂O", "what": "Binding of C₅H₇O₂⁻, to give Ru(II) with 1 × acetylacetonate, at a net charge of +1", "ligand": {"name": "acetylacetonate", "as_a_neutral_molecule": "C₅H₈O₂", "SMILES_without_its_movable_protons,_and_with_its_donors_numbered": "CC(=[O:1])[CH-:3]C(C)=[O:2]"}, "about": "An equilibrium in water at 25 °C and infinite dilution, of the sort that decides what wet etches, cleans and polishes dissolve and keep in solution. A complex here has one central atom, and is given in its lowest form found, with whatever number of bound waters that has. Ions and ligands are crossed to fill series, so many of these species would really precipitate, polymerise or react further, or form too slowly to be seen, and none of that is considered.", "series": ["Binding of C₅H₇O₂⁻, to give M(II) with 1 × acetylacetonate, at a net charge of +1", "Binding of L, with a charge of −1, to give Ru(II) with 1 × L, at a net charge of +1", "Binding of C₅H₇O₂⁻, to give Ru(II) with n × acetylacetonate, at a net charge of +2 − n"], "method": {"solvent": "There are two models of the water, both inside a continuum. The fuller one gives each solute 12 explicit outer waters, beyond any that are bound to its centre. The other has no outer waters. The continuum has no hydrogen bonds, and hydrates small or highly charged ions too weakly, so without outer waters a reaction that neutralises charge is often too favourable by many powers of ten.", "structures": "The learned potential OrbMol-v2, with a cheap continuum and corrections from DFT, searched the number of bound waters, the donors, the protons' places, the shape and the conformation. The lowest forms were then relaxed in B3LYP-D4 by PySCF, in C-PCM water with SMD's radii, with def2-SVP on H to F, def2-TZVP on heavier atoms (less the main groups' f functions), and diffuse functions on N, chalcogens and halogens. They were ranked by their free energy in ωB97M-V, the main method, less 8 kJ/mol for each bound water, which is our estimate of its gain from outer waters. The lowest was given outer waters, as were any close second and any likely form with one or two more bound waters, which may last only among outer ones. The lowest of those was then taken, by that method and the potential's vibrations, or by DFT's own where those were in doubt. It's used in every method. The model with no outer waters uses the form from which that cluster was begun, which needn't be its own lowest. Except under its clusters, a species is described below as it is with no outer waters.", "outer_waters": "The learned potential searched about 250 arrangements of the outer waters on that form, and B3LYP-D4 relaxed the whole of the likeliest cluster in which the solute keeps its protons and ligands. Its vibrations are from one-sided differences of DFT's forces, less the potential's estimate of their anharmonic error. A solute X has the chemical potential of X(H₂O)₁₂, less that of (H₂O)₁₂ at a twelfth of the liquid's concentration. One minimum so stands for the liquid's many arrangements. Bound waters may come off as it relaxes, which leaves more than 12 outer ones, and those further ones are subtracted at water's own chemical potential. The solute's conformation isn't searched again among the waters, so it may keep an inner hydrogen bond that they would really open. A free ligand, or an ion with only water's ligands, usually has the mean of two or three independent searches. Any CCSD(T) value with outer waters is ωB97M-V's, plus what CCSD(T) changes in the reaction without them, in which each proton is for this counted as H₃O⁺ less H₂O. There is none if a species has another form among the waters.", "free_energies": "All methods share the terms for nuclear motion: a rigid rotor with B3LYP-D4's unscaled harmonic vibrations, from differences of its forces, with Grimme's free-rotor entropy for modes under about 100 cm⁻¹. Small imaginary wavenumbers, which waters' nearly free turns often give, count as real. The terms include the spin's multiplicity and the symmetry number, which for a complex and its clusters is that of its donors on the nearest ideal polyhedron, halved if it's chiral and its ligand isn't. A linear complex has the whole molecule's, if that is larger. Other forms, conformers and orbital degeneracy aren't counted. Solutes are at 1 mol/L, and water is the pure liquid.", "energies": "Final energies are single points by PySCF, in the def2-TZVPD basis with density fitting, in SMD's continuum of water at 25 °C, with SMD18's radii for Br and I and at least 2 Å for each metal. Elements past Kr have def2's scalar-relativistic core potentials, and there is no other relativity, no spin–orbit coupling and no counterpoise correction. The second continuum is C-PCM, with 1.2 times the van der Waals radii (1.32 Å for H, and at least 2.4 Å for metals) and no surface tensions. The values in a vacuum are on the same structures. There most ions with two or more negative charges don't bind their last electrons, which only the basis holds in. CCSD(T) is a composite estimate of its basis limit in a vacuum, with ωB97M-V's solvation energy added: Hartree–Fock in quadruple zeta, MP2's correlation extrapolated from triple and quadruple zeta (both by PySCF), and Psi4's DLPNO-CCSD(T) less its local MP2 in triple zeta, with its normal cut-offs, but for a tight one on pairs and looser ones on triples. The bases are jun-cc-pV(n+d)Z for H, B to F and Al to Cl, cc-pwCVnZ for the d block, and aug-cc-pwCVnZ less its highest diffuse shell for the heavier p block, with core potentials from Cu on. The d block's outer cores and the heavier p block's d shells are correlated, and other cores are frozen. On 14 small reactions of ours, the local approximation was 0.014 eV (0.6% of their mean size) from canonical CCSD(T) on average, and at most 0.04 eV (3%), and bound every complex a little too weakly. ", "water": "With outer waters, a water molecule's chemical potential is the step from (H₂O)₁₂ to (H₂O)₁₃, by the means of about 16 searches of each. Without them, it's that of one molecule in the continuum, at 55.34 mol/L.", "properties": "Charges, spins and Wiberg's bond orders are of ωB97M-V's orbitals in SMD, in intrinsic atomic orbitals that are built on the free atoms' Hartree–Fock orbitals. The frontier levels are that calculation's too, where the lowest empty one is often a diffuse state, and the dipole is about the centre of mass.", "tests": "Of 464 species that were searched again with twice the starts, 13 came out over 14 kJ/mol lower with outer waters, which is 2.5 powers of ten in a constant, and 13 as much higher. The largest fall was 25 kJ/mol. Of 925 searches of outer waters on ions that had several, 1 ended over 25 kJ/mol above their middle one, or the lower of two. Such a stray is left out, but wouldn't be noticed in a complex with a ligand, which nearly always has only one. In 189 reactions with no outer waters, ωB97M-V/def2-QZVPPD was 2.9 kJ/mol from the main method on average (4.2% of their free energies' mean size). In 189 reactions with no outer waters, ωB97M-V by Psi4 was 0.9 kJ/mol from the main method on average (1.3% of their free energies' mean size).", "runs": "The runs below include those on rival forms, whose warnings needn't apply to the forms that are used."}, "doubts": ["Some of these results are doubtful; see the notes after them."], "results": [{"model": "with 12 outer waters", "equation": "[Ru(H₂O)₆]²⁺ + C₅H₇O₂⁻ ⇌ [Ru(C₅H₇O₂)(H₂O)₄]⁺ + 2 H₂O", "known_error": "Against 553 binding constants that were measured, or follow from measured constants, ωB97M-V's values with 12 outer waters were 2.5 powers of ten off on average (50% of their mean size), with a mean error of +1.8. The other methods' average misses were: PBE0-D3(BJ) 3.3, r²SCAN-D4 2.9, CCSD(T) 2.5 (on 131). Between like-charged cases that differ only in the ion or the ligand, the 2741 changes were off by 67% of their measured mean size, and 92% of the 1754 of a power of ten or more had the right sign. Within one oxidation state, the 2708 changes were off by 67% of their measured mean size, and 92% of the 1736 of a power of ten or more had the right sign. The check of ωB97M-V, whose marks were 2 powers of ten, 50% and 85%, was missed. For the 172 with a ligand that we class, like this one, as binding by two donors, the mean error was +2.3, with a standard deviation of 1.8. For the 137 with this case's charges, the mean error was +1.3, with a standard deviation of 2.0. For the 27 with this ligand, the mean error was +2.8, with a standard deviation of 1.5. Too few have this ion to give an error for those.", "scatter": "Independent searches of one solute's outer waters scatter by about 6 kJ/mol, which here is a standard deviation of about 1.3 in the value.", "log₁₀ K of binding": {"ωB97M-V": 12.2, "PBE0-D3(BJ)": 15.8, "r²SCAN-D4": 17.4, "CCSD(T)": 13.8}, "agreement": "The 4 methods agree in sign, and span 5.2, or 43% of ωB97M-V's value. They share the structures and the model of the water, whose errors aren't in that spread."}, {"model": "with no outer waters", "equation": "[Ru(H₂O)₆]²⁺ + C₅H₇O₂⁻ ⇌ [Ru(C₅H₇O₂)(H₂O)₄]⁺ + 2 H₂O", "known_error": "Against 553 binding constants that were measured, or follow from measured constants, ωB97M-V's values with no outer waters were 9.3 powers of ten off on average (185% of their mean size), with a mean error of +9.3. The other methods' average misses were: PBE0-D3(BJ) 10.0, r²SCAN-D4 10.1, LC-ωPBE-D3(BJ) 10.4, CCSD(T) 9.1 (on 188). Between like-charged cases that differ only in the ion or the ligand, the 2741 changes were off by 121% of their measured mean size, and 93% of the 1754 of a power of ten or more had the right sign. Within one oxidation state, the 2708 changes were off by 120% of their measured mean size, and 93% of the 1736 of a power of ten or more had the right sign. The check of ωB97M-V, whose marks were 2 powers of ten, 50% and 85%, was missed. For the 172 with a ligand that we class, like this one, as binding by two donors, the mean error was +9.8, with a standard deviation of 4.6. For the 137 with this case's charges, the mean error was +7.7, with a standard deviation of 4.2. For the 27 with this ligand, the mean error was +10.1, with a standard deviation of 3.0. Too few have this ion to give an error for those.", "log₁₀ K of binding": {"ωB97M-V": 18.4, "PBE0-D3(BJ)": 20.7, "r²SCAN-D4": 23.2, "LC-ωPBE-D3(BJ)": 19.4, "CCSD(T)": 20.0}, "agreement": "The 5 methods agree in sign, and span 4.8, or 26% of ωB97M-V's value. They share the structures and the model of the water, whose errors aren't in that spread.", "in_another_continuum": {"ωB97M-V in C-PCM": 22.7}}], "free_energy's_parts_kJ_per_mol": {"ωB97M-V energy in a vacuum": -892.2, "ωB97M-V SMD solvation": 798.6, "B3LYP-D4 nuclear motion, with spin and symmetry": -11.4, "total with no outer waters": -105.0, "ωB97M-V change to the model with outer waters": 35.3, "total with 12 outer waters": -69.7}, "species": [{"species": "[Ru(H₂O)₆]²⁺", "spin": "singlet", "spins_tried": ["singlet"], "coordination_number": 6, "shape": "octahedral", "bonds_to_the_centre": [{"donor": "H₂O", "B3LYP-D4_lengths_Å": [2.135, 2.136, 2.136, 2.136, 2.136, 2.136], "ωB97M-V_bond_orders": [0.29, 0.29, 0.29, 0.29, 0.29, 0.29]}], "ωB97M-V_charges_e": {"Ru": 0.95, "H₂O, on average": 0.18}, "most_positive_proton": {"on": "O", "ωB97M-V_charge_e": 0.436, "B3LYP-D4_bond_length_Å": 0.972}, "ωB97M-V_levels_eV": {"highest filled": -8.436, "lowest empty": 0.302}, "ωB97M-V_dipole_D": 0.05, "ωB97M-V_SMD_solvation_energy_kJ_per_mol": -910.0, "CCSD_T1_diagnostic": 0.0131, "B3LYP-D4_zero_point_energy_kJ_per_mol": 397.6, "B3LYP-D4_symmetric_stretch_of_the_bonds_to_the_centre_cm⁻¹": 395, "symmetry_number": 24, "searched": {"relaxations by the learned potential": 264, "constitutions ranked by DFT": 4, "forms that DFT began to relax": 5}, "its_clusters_with_outer_waters": [{"hydrogen_bonds_given_to_the_outer_waters": 12, "hydrogen_bonds_taken_from_them": 4, "ωB97M-V_charge_on_them_e": 0.64, "B3LYP-D4_bonds_to_the_centre_Å": {"H₂O": [2.15, 2.151, 2.154, 2.156, 2.156, 2.159]}, "ωB97M-V_chemical_potential_less_that_with_no_outer_waters_kJ_per_mol": -32.8}, {"hydrogen_bonds_given_to_the_outer_waters": 12, "hydrogen_bonds_taken_from_them": 5, "ωB97M-V_charge_on_them_e": 0.59, "B3LYP-D4_bonds_to_the_centre_Å": {"H₂O": [2.145, 2.152, 2.152, 2.159, 2.161, 2.165]}, "ωB97M-V_chemical_potential_less_that_with_no_outer_waters_kJ_per_mol": -34.3}, {"hydrogen_bonds_given_to_the_outer_waters": 12, "hydrogen_bonds_taken_from_them": 5, "ωB97M-V_charge_on_them_e": 0.61, "B3LYP-D4_bonds_to_the_centre_Å": {"H₂O": [2.147, 2.152, 2.154, 2.155, 2.155, 2.16]}, "ωB97M-V_chemical_potential_less_that_with_no_outer_waters_kJ_per_mol": -34.3}]}, {"species": "C₅H₇O₂⁻", "spin": "singlet", "ωB97M-V_most_negative_donor's_charge_e": -0.73, "ωB97M-V_levels_eV": {"highest filled": -7.917, "lowest empty": 1.159}, "ωB97M-V_dipole_D": 3.38, "ωB97M-V_SMD_solvation_energy_kJ_per_mol": -252.1, "CCSD_T1_diagnostic": 0.0166, "B3LYP-D4_zero_point_energy_kJ_per_mol": 285.4, "symmetry_number": 1, "searched": {"relaxations by the learned potential": 176, "constitutions ranked by DFT": 1, "forms that DFT began to relax": 3}, "its_clusters_with_outer_waters": [{"hydrogen_bonds_given_to_the_outer_waters": 0, "hydrogen_bonds_taken_from_them": 6, "ωB97M-V_charge_on_them_e": -0.41, "ωB97M-V_chemical_potential_less_that_with_no_outer_waters_kJ_per_mol": -14.3}, {"hydrogen_bonds_given_to_the_outer_waters": 0, "hydrogen_bonds_taken_from_them": 5, "ωB97M-V_charge_on_them_e": -0.37, "ωB97M-V_chemical_potential_less_that_with_no_outer_waters_kJ_per_mol": -11.1}, {"hydrogen_bonds_given_to_the_outer_waters": 0, "hydrogen_bonds_taken_from_them": 5, "ωB97M-V_charge_on_them_e": -0.37, "ωB97M-V_chemical_potential_less_that_with_no_outer_waters_kJ_per_mol": -7.1}]}, {"species": "[Ru(C₅H₇O₂)(H₂O)₄]⁺", "spin": "singlet", "spins_tried": ["singlet"], "coordination_number": 6, "shape": "octahedral", "opposite_each_other": ["H₂O and H₂O", "H₂O and carbonyl O of C₅H₇O₂", "H₂O and carbonyl O of C₅H₇O₂"], "bonds_to_the_centre": [{"donor": "carbonyl O of C₅H₇O₂", "B3LYP-D4_lengths_Å": [2.021, 2.023], "ωB97M-V_bond_orders": [0.41, 0.41]}, {"donor": "H₂O", "B3LYP-D4_lengths_Å": [2.141, 2.144, 2.178, 2.181], "ωB97M-V_bond_orders": [0.28, 0.28, 0.24, 0.24]}], "ωB97M-V_charges_e": {"Ru": 0.9, "C₅H₇O₂": -0.53, "H₂O, on average": 0.16}, "most_positive_proton": {"on": "O", "ωB97M-V_charge_e": 0.433, "B3LYP-D4_bond_length_Å": 0.972}, "ωB97M-V_levels_eV": {"highest filled": -7.694, "lowest empty": 0.503}, "ωB97M-V_dipole_D": 8.89, "ωB97M-V_SMD_solvation_energy_kJ_per_mol": -301.8, "CCSD_T1_diagnostic": 0.0166, "B3LYP-D4_zero_point_energy_kJ_per_mol": 558.6, "symmetry_number": 2, "searched": {"relaxations by the learned potential": 660, "constitutions ranked by DFT": 38, "forms that DFT began to relax": 5}, "B3LYP-D4_harmonic_wavenumbers_cm⁻¹": "144i 57i 57 61 70 71 87 118 120 121 125 143 154 167 186 234 244 253 265 304 353 357 374 384 435 463 518 524 542 565 572 621 652 664 675 681 684 694 812 947 966 1024 1034 1035 1040 1227 1292 1361 1365 1402 1424 1425 1429 1461 1545 1564 1590 1591 1592 1596 3031 3032 3104 3104 3153 3154 3210 3728 3731 3735 3736 3798 3803 3807 3808", "B3LYP-D4_atoms_Å": "Ru 0.000 0.000 0.000; C 4.015 -0.746 -1.356; C 2.628 -0.997 -0.820; O 1.902 0.052 -0.683; C 2.231 -2.314 -0.513; C 0.995 -2.755 0.002; C 0.784 -4.224 0.269; O -0.007 -2.003 0.277; H 4.554 -0.065 -0.677; H 3.947 -0.242 -2.334; H 4.591 -1.673 -1.467; H 2.977 -3.089 -0.691; H 1.670 -4.823 0.024; H -0.073 -4.586 -0.323; H 0.529 -4.373 1.331; O -2.070 0.010 0.690; O -0.072 2.153 -0.319; O 0.734 0.240 2.000; O -0.700 -0.306 -2.000; H 0.125 -0.098 2.678; H -1.074 0.496 -2.401; H 0.794 2.523 -0.560; H -2.219 0.554 1.481; H 0.894 1.167 2.243; H 0.015 -0.577 -2.601; H -2.377 -0.879 0.936; H -0.358 2.667 0.454", "its_clusters_with_outer_waters": [{"hydrogen_bonds_given_to_the_outer_waters": 7, "hydrogen_bonds_taken_from_them": 5, "ωB97M-V_charge_on_them_e": 0.22, "B3LYP-D4_bonds_to_the_centre_Å": {"carbonyl O of C₅H₇O₂": [2.04, 2.041], "H₂O": [2.14, 2.151, 2.178, 2.179]}, "ωB97M-V_chemical_potential_less_that_with_no_outer_waters_kJ_per_mol": -27.4}], "the_first_cluster's_B3LYP-D4_atoms_Å": "Ru 0.000 0.000 0.000; C 4.047 -1.048 -1.140; C 2.653 -1.193 -0.590; O 1.942 -0.123 -0.616; C 2.224 -2.438 -0.094; C 0.982 -2.758 0.486; C 0.742 -4.144 1.021; O -0.003 -1.944 0.620; H 4.588 -0.277 -0.567; H 3.996 -0.700 -2.185; H 4.609 -1.988 -1.099; H 2.952 -3.247 -0.140; H 1.588 -4.815 0.829; H -0.170 -4.565 0.568; H 0.568 -4.089 2.109; O -2.084 0.158 0.616; O -0.068 2.085 -0.626; O 0.674 0.587 1.957; O -0.599 -0.654 -1.948; H -0.044 0.517 2.654; H -1.568 -0.540 -2.068; H 0.723 2.293 -1.179; H -2.254 1.002 1.124; H 0.954 1.516 1.969; H -0.177 -0.123 -2.681; H -2.289 -0.573 1.244; H -0.026 2.708 0.147; O -3.277 -0.002 -1.779; H -3.059 -0.009 -0.814; H -4.121 -0.466 -1.883; O 0.538 0.788 -3.911; H 1.209 1.308 -3.420; H -0.140 1.449 -4.190; O -2.032 -1.945 2.361; H -1.272 -2.188 1.775; H -2.610 -2.720 2.414; O 2.217 2.059 -2.093; H 2.370 1.249 -1.542; H 3.021 2.597 -2.041; O -3.591 4.007 0.048; H -3.253 3.518 -0.748; H -4.511 4.240 -0.147; O -1.459 2.590 -4.557; H -1.136 3.469 -4.806; H -1.836 2.700 -3.649; O -0.126 3.769 1.470; H -0.564 4.618 1.195; H 0.636 4.008 2.018; O -2.410 2.614 -1.973; H -2.852 1.735 -1.992; H -1.558 2.439 -1.503; O -2.469 2.393 2.012; H -3.034 2.945 1.425; H -1.593 2.839 1.970; O 2.780 -0.954 3.017; H 2.051 -0.425 2.626; H 2.903 -0.577 3.901; O -1.276 0.339 3.759; H -1.900 1.007 3.420; H -1.634 -0.517 3.437; O -1.642 5.847 0.661; H -2.403 5.280 0.383; H -1.347 6.292 -0.147"}], "notes_on_the_results": {"doubts": ["[Ru(H₂O)₆]²⁺: In a cluster with outer waters: It has an imaginary wavenumber of 140i cm⁻¹, which was counted as real, so it may not be a minimum.", "[Ru(C₅H₇O₂)(H₂O)₄]⁺: It has an imaginary wavenumber of 144i cm⁻¹, which was counted as real, so it may not be a minimum."]}, "run_times": ["a search by a learned potential (OrbMol-v2, with a cheap continuum), with single points by B3LYP-D4 in C-PCM water in PySCF, 3 runs (3 to 19 atoms): 18 to 142 s each on 8 vCPUs (AMD EPYC).", "relaxation of the likeliest forms by B3LYP-D4 in C-PCM water, in PySCF, 3 runs (19 to 27 atoms): 242 to 1,227 s each on 8 vCPUs (AMD EPYC, Intel Xeon).", "a search by a learned potential (OrbMol-v2, with a cheap continuum), with single points and forces by B3LYP-D4 in C-PCM water in PySCF (19 atoms): 185 s on 8 vCPUs (AMD EPYC).", "relaxation of the likeliest forms by B3LYP-D4 in C-PCM water, in PySCF, 2 runs (3 to 14 atoms): 17 to 129 s each on 4 vCPUs (AMD EPYC).", "vibrations by B3LYP-D4 in C-PCM water, in PySCF, 2 runs (3 to 14 atoms): 5 to 218 s each on 4 vCPUs (AMD EPYC).", "def2-TZVPD single points in PySCF, in four functionals in SMD water, and in ωB97M-V also in C-PCM and a vacuum, 9 runs (3 to 27 atoms): 11 to 1,276 s each on 4 vCPUs (AMD EPYC, Intel Xeon).", "vibrations by B3LYP-D4 in C-PCM water, in PySCF, 2 runs (19 to 27 atoms): 309 to 1,114 s each on 16 vCPUs (AMD EPYC, Intel Xeon).", "a search of outer waters by a learned potential (OrbMol-v2, with a cheap continuum), 7 runs (50 to 63 atoms): 949 to 1,397 s each on 32 vCPUs (AMD EPYC).", "relaxation with outer waters by B3LYP-D4 in C-PCM water, in PySCF, 7 runs (50 to 63 atoms): 524 to 1,277 s each on 16 vCPUs (AMD EPYC).", "vibrations with outer waters by B3LYP-D4 in C-PCM water, in PySCF, 15 runs (50 to 63 atoms): 952 to 2,664 s each on 32 vCPUs (AMD EPYC, Intel Xeon).", "def2-TZVPD single points in PySCF, in three functionals in SMD water, 6 runs (50 to 55 atoms): 949 to 1,220 s each on 16 vCPUs (AMD EPYC, Intel Xeon).", "a search by a learned potential (OrbMol-v2, with a cheap continuum), with single points by B3LYP-D4 in C-PCM water in PySCF (30 atoms): 384 s on 16 vCPUs (Intel Xeon).", "a search by a learned potential (OrbMol-v2, with a cheap continuum), with single points and forces by B3LYP-D4 in C-PCM water in PySCF, 2 runs (30 atoms): 543 to 873 s each on 16 vCPUs (AMD EPYC).", "def2-TZVPD single points in PySCF, in three functionals in SMD water (63 atoms): 1,710 s on 32 vCPUs (AMD EPYC)."]}